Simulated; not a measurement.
{"formula": "Pd2Pt9Ag", "space_group": "P4/mmm", "property": "electric field gradients and quadrupole couplings", "method": {"name": "r²SCAN", "program": "dft", "known_error": "In our tests on 74 crystals, none a known magnet or with a U, 83 quadrupole couplings lay typically 10% from the measured ones, but small ones can be far off, and in four salts with nearly degenerate d orbitals Fe's Mössbauer splittings were mostly 1.6 to 3 times too large."}, "notes": ["Spin–orbit coupling is left out, which can move the gradients at and beside Pt. In our tests it moved some heavy elements' by next to nothing, and Bi's in Bi₂Se₃ by over half.", "The gradients are those of the magnetic state, whose order, uneven filling of the orbitals or slight distortion can give a site a gradient or an asymmetry that the structure's symmetry forbids."], "caution": "Some of these results are doubtful; see the notes after them.", "values": {"sites": null}, "structure": {"cell": {"a": 3.936, "c": 11.862}, "sites": [["Pd", "2g", 0, 0, 0.3354], ["Pt", "1c", 0.5, 0.5, 0], ["Pt", "2e", 0, 0.5, 0.5], ["Pt", "2h", 0.5, 0.5, 0.3339], ["Pt", "4i", 0, 0.5, 0.1691], ["Ag", "1a", 0, 0, 0]], "relaxed_in": "r²SCAN", "starting_structure": "a calculated one from the Alexandria database"}, "ground_state": {"method": "r²SCAN", "program": "dft", "energy_above_hull_meV_per_atom": 17, "magnetic_order": "ferromagnetic", "kind_of_order_is_decided_in_this_method": false}, "notes_on_the_results": {"notes": ["The gradients are for atoms at rest. Vzz is the tensor's principal value of largest size, in 10²¹ V/m², and η its asymmetry. A site's number counts its element's sites in the structure's order. None is given as a value, since a gradient at Pt didn't settle.", "The gradient at Pt1 didn't settle, since its Vzz of about +1.35 changes by 0.44 on a coarser mesh of k-points.", "The gradient at Pt2 didn't settle, since its Vzz of about +0.62 changes by 0.29 on a coarser mesh of k-points.", "The gradient at Pt3 didn't settle, since its Vzz of about +0.09 changes by 0.08 on a coarser mesh of k-points.", "At Pt4, Vzz = +0.77 at right angles to c and η = 0.03. A coarser mesh of k-points changes it by 20%.", "By Löwdin's projections, Pt4's d orbitals hold 8.98 electrons, and dxy + dx²−y² − (dxz + dyz)/2 − dz² is +0.10, with z along the axis of Vzz. These counts move charge from anions to cations, so they compare only between sites with like neighbours, and to about 0.03 electron. A positive imbalance makes Vzz more positive, but uneven p orbitals, which aren't counted, often outweigh it.", "Vzz at other sites: Pd −0.64, Ag +0.64.", "At another element's site that isn't called unsure, a coarser mesh of k-points may change the gradient by up to a quarter, or by 0.04 × 10²¹ V/m² where it is small.", "The remaining notes are on the crystal's structure and ground state.", "The magnetic order is undecided, since the lowest states are too close to rank with confidence. DFT often gives a metal weak moments that the real one lacks, so this one's may not be real.", "The moments vanish in a run with spin–orbit coupling, so the magnetic order that is given may exist only without it."]}, "run_times": {"this_property": ["r²SCAN single point with electric field gradients, 2 runs (12 atoms, spin-polarised, 800 eV cutoff): 94 s (486 k-points) and 3.1 min (1,014 k-points) on 16 vCPUs (Intel Xeon).", "r²SCAN single point (12 atoms, 648 k-points, spin-polarised): 71 s on 16 vCPUs (Intel Xeon).", "Together these used 93 vCPU-minutes."]}}